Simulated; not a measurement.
{"formula": "Sr6PtAg2N", "space_group": "P2_1/c", "property": "relaxed structure and formation energy", "method": {"name": "r²SCAN", "program": "our DFT code", "known_error": "On alloys and other crystals with few anions or none in our tests, it missed measured formation enthalpies by 0.05 eV per atom and volumes by 1.5% on average. Its competing phases and elements may have used any of our builds. Put on one zero, their energies agreed within 0.13 meV per atom in nine of ten, but about one magnetic run in fifty ended in another state."}, "notes": ["A learned potential took the relaxation's first steps, and DFT finished it. No distortion of lower symmetry was looked for, except any that an order of spins or orbitals brings, so the crystal may be unstable against one.", "The values with spin–orbit coupling rest on a further run, with no atom moved. All the others leave it out. In our tests on six compounds, our DFT code and VASP differed by 0.01 eV per atom on average in the coupling's effect on the formation energy.", "The hull is built from a list of measured and predicted phases of these elements, in the same method. Most of those were relaxed by a learned potential and then loosely by DFT, which in a few left the potential's cell as it was.", "In our tests the cohesive energies of 22 transition metals missed by 0.4 eV per atom on average, and a compound carries its elements' errors in proportion.", "The states at the Fermi level are averaged over about 0.1 eV.", "A label such as Sr1 counts that element's sites, in the structure's order.", "The formation energy is relative to fcc Sr (ferromagnetic in r²SCAN, unlike the real metal; the moments lower that metal by about 8 meV per Sr atom), fcc Pt, fcc Ag and N₂ molecules.", "Our list of phases has no other structure of this formula, so none was compared."], "structure": {"cell": {"a": 7.383, "b": 7.954, "c": 13.002, "beta": 123.9}, "sites": [["Sr", "4e", 0.16, 0.1795, 0.4521], ["Sr", "4e", 0.2759, 0.7125, 0.4497], ["Sr", "4e", 0.3678, 0.0238, 0.2665], ["Pt", "2a", 0, 0, 0], ["Ag", "4e", 0.2139, 0.0826, 0.7483], ["N", "2d", 0.5, 0, 0.5]], "relaxed_in": "r²SCAN", "before_relaxation": {"source": "a calculated one from the Alexandria database", "space_group": "P2_1/c", "cell": {"a": 7.423, "b": 8.028, "c": 13.068, "beta": 123.82}, "sites": [["Sr", "4e", 0.1579, 0.1784, 0.4521], ["Sr", "4e", 0.2774, 0.7114, 0.4496], ["Sr", "4e", 0.3693, 0.0238, 0.2665], ["Pt", "2a", 0, 0, 0], ["Ag", "4e", 0.2125, 0.0855, 0.7486], ["N", "2d", 0.5, 0, 0.5]]}}, "values": {"formation_energy_eV_per_atom": -0.459, "energy_above_hull_meV_per_atom": 76, "cohesive_energy_eV_per_atom": 3.16, "band_gap_eV": 0.0, "states_at_fermi_level_per_eV_per_atom": 0.65, "unenhanced_sommerfeld_coefficient_mJ_per_K2_per_mol_of_atoms": 1.52, "density_g_per_cm3": 4.98, "volume_Å3_per_atom": 31.69, "magnetic_order": "none", "formation_energy_with_spin_orbit_eV_per_atom": -0.443, "band_gap_with_spin_orbit_eV": 0.0, "states_at_fermi_level_with_spin_orbit_per_eV_per_atom": 0.64, "dimensions_of_bonding": 3, "is_polar": false, "nearest_neighbours_Å": {"Sr–N": 2.63, "Sr–Pt": 2.99, "Sr–Ag": 3.28}, "neighbours": {"Sr1": "1 N at 2.64 Å, 1 Pt at 3.02 Å, 3 Ag (1 at 3.28, 1 at 3.46 and 1 at 3.72 Å) and 4 Sr at 3.71 to 3.82 Å", "Sr2": "1 N at 2.68 Å, 1 Pt at 2.99 Å (N–Sr–Pt 146°), 3 Ag (1 at 3.35, 1 at 3.46 and 1 at 3.77 Å) and 4 Sr at 3.71 to 3.82 Å", "Sr3": "1 N at 2.63 Å, 1 Pt at 2.99 Å and 2 Ag at 3.29 and 3.31 Å", "Pt": "6 Sr (4 at 2.99 and 2 at 3.02 Å) [octahedron]", "Ag": "8 Sr at 3.28 to 3.77 Å", "N": "6 Sr (2 at 2.63, 2 at 2.64 and 2 at 2.68 Å) [NSr₆ octahedron]"}, "lowest_mixture_of_other_formulas": [{"formula": "SrAg", "space_group": "Pnma", "share_of_atoms": 0.4, "formation_energy_eV_per_atom": -0.29, "structure_is_from": "the Materials Project"}, {"formula": "Sr2N", "space_group": "R-3m", "share_of_atoms": 0.3, "formation_energy_eV_per_atom": -0.683, "structure_is_from": "the Materials Project"}, {"formula": "Sr2Pt", "space_group": "Fm-3m", "share_of_atoms": 0.3, "formation_energy_eV_per_atom": -0.714, "structure_is_from": "Alexandria"}], "energy_above_that_mixture_meV_per_atom": 76}, "notes_on_the_results": {"notes": ["No lower state came from starting with parallel spins. The relaxation ended with a net 0.43 μB in its cell of 20 atoms, which counts as only a trace, so the final run had no spin."]}, "run_times": {"relaxation_and_ground_state": ["The learned potential PET-MAD, first guess at the structure, which DFT may not use (20 atoms): 9 s on 4 vCPUs (AMD EPYC).", "Our DFT code, r²SCAN single point (20 atoms, 18 k-points, spin-polarised): 74 s on 4 vCPUs (Intel Xeon).", "Our DFT code, r²SCAN single point, 4 runs (20 atoms): from 12 s (60 k-points, light settings) to 42 s (60 k-points, spin-polarised, light settings) on 16 vCPUs, summing to 1.7 min.", "Our DFT code, r²SCAN relaxation, 2 runs (20 atoms, 72 k-points, spin-polarised, 5 steps): 2.1 to 2.2 min each on 16 vCPUs (Intel Xeon).", "Our DFT code, r²SCAN single point with band energies (20 atoms, 72 k-points, bands at 136 k-points): 31 s on 16 vCPUs (AMD EPYC).", "Our DFT code, r²SCAN single point with density of states (20 atoms, 36 k-points, 288-point k-mesh for the density of states): 26 s on 16 vCPUs (Intel Xeon).", "Our DFT code, r²SCAN+SOC single point with density of states (20 atoms, 36 k-points, 288-point k-mesh for the density of states): 2.4 min on 16 vCPUs (Intel Xeon).", "Together these used 2.6 vCPU-hours."]}}